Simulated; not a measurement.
{"formula": "GeO2", "space_group": "P1", "property": "band gap", "method": {"name": "HSE06, without phonons or spin–orbit coupling, but for the values that name the coupling", "program": "dft", "known_error": "In our tests on crystals other than halides to which it gave 4 to 6 eV, HSE06 missed 14 measured band gaps by 0.4 eV on average, nearly always too narrow, and 28 edges of absorption by as much, either way."}, "caution": "The crystal's structure or ground state is in some doubt; see the notes after the results.", "values": {"band_gap_eV": 5.3, "gap_type": "direct", "valence_top_at": "Γ", "conduction_bottom_at": "Γ", "least_direct_gap_eV": 5.3, "band_gap_with_spin_orbit_eV": 5.3}, "measured": ["Measured on GeO2 (rutile, P42/mnm): band gap 4.68 eV (10 K, optical absorption).", "Measured on GeO2 (rutile, P42/mnm): optical gap 5.35 eV (direct-allowed transition)."], "structure": {"cell": {"a": 5.34, "b": 5.547, "c": 7.365, "alpha": 71.56, "beta": 73.22, "gamma": 84.91}, "sites": [["Ge", "1a", 0, 0, 0], ["Ge", "1a", 0.0706, 0.9195, 0.4521], ["Ge", "1a", 0.4875, -0.0197, 0.6488], ["Ge", "1a", 0.7996, 0.558, 0.8516], ["O", "1a", 0.036, 0.6117, 0.6213], ["O", "1a", 0.0895, 0.9037, 0.2198], ["O", "1a", 0.2777, 0.1312, 0.8077], ["O", "1a", 0.3721, 0.0295, 0.4407], ["O", "1a", 0.5019, 0.6622, 0.7961], ["O", "1a", 0.7657, 0.2407, 0.9926], ["O", "1a", 0.8086, 0.1023, 0.551], ["O", "1a", 0.8689, 0.7275, -0.0047]], "relaxed_in": "r²SCAN", "starting_structure": "a calculated one from the Open Quantum Materials Database"}, "ground_state": {"method": "r²SCAN", "program": "dft", "energy_above_hull_meV_per_atom": 132, "band_gap_eV": 4.07, "magnetic_order": "none"}, "notes_on_the_results": {"notes": ["Spin–orbit coupling doesn't change the gap in r²SCAN on this structure, and so is taken not to change HSE06's.", "The remaining notes are on the crystal's structure and ground state.", "The crystal's relaxation moved far from the starting structure.", "The crystal lies 132 meV per atom above another structure of this formula, one from the Materials Project in space group P4_2/mnm."]}, "run_times": {"this_property": ["HSE06 single point with band energies (12 atoms, 36 k-points, bands at 6 k-points): 22 s on 16 vCPUs (Intel Xeon).", "r²SCAN+SOC single point with band energies (12 atoms, 48 k-points, with a search for the band edges over many further k-points): 95 s on 16 vCPUs (Intel Xeon).", "Together these used 31 vCPU-minutes.", "Of these, the runs added for a study of the band edges with spin–orbit coupling (methods run: r²SCAN+SOC) used 25 vCPU-minutes.", "A calculation may also rest on runs that weren't added for it."]}}